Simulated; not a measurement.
{"formula": "Ba4Au2In", "space_group": "Cmmm", "property": "orbital make-up of the electronic states", "method": {"name": "r²SCAN, with Löwdin's projections of the states", "program": "our DFT code", "known_error": "In our tests on 61 crystals, our DFT code and VASP agreed within 0.05 eV on a centre and 1 point on a share nine times in ten, but another choice of orbitals often changes a share by 10 to 60% of itself, and typically moves a centre by 0.1 eV, or by 0.3 for an early metal's d and 0.7 for a metal's p."}, "notes": ["Our DFT code projects the states on free atoms' orbitals, made orthogonal by Löwdin's method, and our own script averages over energy, so counts and shares are approximate.", "A shell's centre is the mean energy of the middle 80% of its filled states, over all its element's atoms, and its marks are the means around their 10% and 90% points. Its count includes its share of the bonds, so a formally empty shell has one too.", "Energies are from the Fermi level, and states are counted down to −12 eV, or −17 for Ba 5p, In 5s and In 5p. A shell may have gaps between its marks, so its centre is a mean and needn't be a level. Weight in a distant band can pull a mark far out, and the centre too.", "Densities of states are of both spins, and are converged to about 5%, except beside narrow peaks and in dips. Those at the Fermi level are averaged over about 0.1 eV, so beside a steep edge they take in its tail.", "The rest of the states lies in shells that aren't named, such as most elements' outer s, or in no orbital, as between the atoms. Most metals' empty p shells aren't projected on, so their neighbours' counts and shares take in part of that weight.", "The empty d shell of Ba is projected on for the shares, and not for the counts.", "The d shell of Ba is wide enough to take in part of the neighbours' states, so its weight at the Fermi level can be too high.", "These states are calculated without spin–orbit coupling, which would split Au 5d, Ba 5p and In 5p."], "structure": {"cell": {"a": 8.247, "b": 11.49, "c": 5.696}, "sites": [["Ba", "4e", 0.25, 0.25, 0], ["Ba", "4h", 0.2541, 0, 0.5], ["Au", "4j", 0, 0.249, 0.5], ["In", "2a", 0, 0, 0]], "relaxed_in": "r²SCAN", "starting_structure": "a calculated one from the Alexandria database"}, "values": {"filled_shells": {"Ba 5p": {"electrons_per_atom": 6.0, "centre_eV": -14.39, "lower_mark_eV": -14.7, "upper_mark_eV": -14.1}, "Au 5d": {"electrons_per_atom": 9.9, "centre_eV": -4.38, "lower_mark_eV": -4.6, "upper_mark_eV": -4.2}, "In 5s": {"electrons_per_atom": 1.7, "centre_eV": -5.03, "lower_mark_eV": -5.6, "upper_mark_eV": -3.6}, "In 5p": {"electrons_per_atom": 3.4, "centre_eV": -0.82, "lower_mark_eV": -4.6, "upper_mark_eV": -0.2}}, "states_at_the_fermi_level_per_eV_per_atom": 0.89, "mean_states_per_eV_per_atom_in_ranges_from_the_fermi_level": {"−1.5 to 0 eV": 0.66, "−0.3 to 0 eV": 0.72, "0 to 0.3 eV": 0.93, "0 to 1.5 eV": 0.97}, "shares_at_the_fermi_level_percent": {"Ba 5d": 60, "In 5p": 17, "Au 5d": 2, "In 5s": 1, "the rest": 20}, "states_at_the_fermi_level_per_eV_per_atom_of_its_element": {"Ba 5d": 0.94, "Au 5d": 0.05, "In 5s": 0.031, "In 5p": 1.09}}, "ground_state": {"method": "r²SCAN", "program": "our DFT code", "energy_above_hull_meV_per_atom": 60, "magnetic_order": "none"}, "notes_on_the_results": {"notes": ["Within 1.5 eV of the Fermi level the density of states, per eV and atom and averaged over about 0.1 eV, is highest (1.46) at +1.10 eV. Within 1.5 eV of the Fermi level it is lowest (0.23) at the lower end of that range."]}, "run_times": {"this_property": ["Our DFT code, r²SCAN single point with density of states, 2 runs (7 atoms, 6×6×6 k-mesh, 1,200-point k-mesh for the density of states): 34 to 38 s each on 16 vCPUs (Intel Xeon).", "Of these, the runs added for the analysis of the shells (methods run: r²SCAN) used 10 vCPU-minutes.", "Of these, the runs added for the analysis of the Fermi level (methods run: r²SCAN) used 9.1 vCPU-minutes.", "A calculation may also rest on runs that weren't added for it."]}}